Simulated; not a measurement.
{"property": "migration barrier, by several methods", "host": "HfO2", "host_structure": "polar orthorhombic", "defect": "interstitial N", "charge": -3, "unpaired_electrons": 0, "definition": "The highest point of the lowest path that was found on which the guest can travel without end in at least one direction, counted from the defect's lowest form (a form is a relaxed local minimum), at a fixed charge and spin. As for diffusion in equilibrium, the path needn't pass through that form, though a guest that starts there has to get out of it first. The guest may take a host atom's site while that atom stays beside it (within 3.3 Å for the lowest form, unless the path has a lower one, and about 4.7 Å on the way, or 0.3 Å more in the larger cell). It leaves out the energy to form the defect, and any trapping at others. That path is r²SCAN's, for travel along [0 0 1]. A rough first look in r²SCAN tried the charges +3, +1, −1 and −3. This one was taken as the lowest of those over part of the gap. It needn't be the stable one at a given Fermi level.", "in_every_method": "The structures are r²SCAN's, in fixed supercells on the host's r²SCAN lattice, and the other methods' values are at those. A method shares the doubts of those that it builds on. There is no zero-point, thermal or spin–orbit term, and the two functionals have no added dispersion term. The values are for supercells with no spin polarisation, and a state with opposite moments on two parts of the defect can be lower. A charged cell has a uniform background, and no correction, which would nearly cancel in a barrier.", "check_against_measurements": "The only measured barriers of interstitials in oxides were of H, Li and He in TiO₂, SnO₂ and In₂O₃. The methods agreed far better with each other than with those. The search can miss a lower form or path, which no later method would mend, and a measured barrier can include trapping or be along a harder direction.", "methods": [{"method": "r²SCAN", "program": "dft", "how": "Plane-wave PAW DFT, on the host's r²SCAN lattice, with the supercell fixed and all atoms free. Forms were relaxed from many starts and joined by climbing-image elastic bands, in r²SCAN at 420 eV, in 96 sites with one mean-value k-point. The search then went on from its low forms and hops in 288 sites with the Γ point. In all it took 237 relaxations and 195 bands in r²SCAN. r²SCAN's barrier is from single points on the deciding structures, at 520 eV with one mean-value k-point. Those runs were made earlier, and aren't among the times below.", "known_error": "It missed 5 measured barriers in oxides by 0.42 eV on average (at worst 1.16 too low).", "doubts": ["Some of these results are doubtful; see the notes after them."], "barrier_eV": 1.28, "notes_on_the_results": {"doubts": ["r²SCAN's barrier changed by -0.35 eV from the smaller supercell to the larger, so it may not be converged in the cell's size."]}}, {"method": "HSE06", "program": "dft", "how": "r²SCAN's value, plus the change from r²SCAN to HSE06 in self-consistent single points, in 96 sites at 520 eV with one mean-value k-point.", "known_error": "It missed 5 measured barriers in oxides by 0.44 eV on average (at worst 1.17 too low).", "doubts": ["Some of these results are doubtful; see the notes after them."], "barrier_eV": 1.33, "notes_on_the_results": {"doubts": ["r²SCAN's value in the smaller cell, where this and the later corrections are taken, differs from the larger cell's by 0.34 eV."]}}, {"method": "RPA+ on r²SCAN's orbitals", "program": "dft", "how": "r²SCAN's value, plus the change from r²SCAN to exact exchange with random-phase correlation and a local short-range correction, evaluated once on r²SCAN's orbitals. That is for the whole cell of 96 sites at 500 eV, without the cores' correlation, at the one k-point (½, ½, 0).", "known_error": "It missed 5 measured barriers in oxides by 0.47 eV on average (at worst 1.16 too low). Another k-point moved its change by up to 0.24 eV in a test with a small gap, and by 0.03 or less in four others.", "barrier_eV": 1.29, "each_run_with_its_scf": ["79.2 minutes on 60 vCPUs, with 38 GiB", "73.6 minutes on 60 vCPUs, with 38 GiB"]}, {"method": "RPA+ on HSE06's orbitals", "program": "dft", "how": "HSE06's value, plus the change from HSE06 to exact exchange with random-phase correlation and a local short-range correction, evaluated once on HSE06's orbitals. That is for the whole cell of 96 sites at 500 eV, without the cores' correlation, at the one k-point (½, ½, 0).", "known_error": "It missed 5 measured barriers in oxides by 0.47 eV on average (at worst 1.16 too low). Other k-points moved its change by up to 0.05 eV in five hops in Si and Ge.", "barrier_eV": 1.31, "each_run_with_its_scf": ["70.2 minutes on 60 vCPUs, with 60 GiB", "78.0 minutes on 60 vCPUs, with 60 GiB"]}, {"method": "CCSD(T) embedded in RPA+", "program": "dft", "how": "The value in RPA+ on HSE06's orbitals, plus the change when coupled cluster with singles, doubles and perturbative triples replaces it for a region around the defect, in the same cell and at the same k-point. It keeps about 8 to 11 virtual natural orbitals for each occupied one, with an MP2 correction for more. The rest of the crystal stays in RPA+.", "known_error": "It missed 5 measured barriers in oxides by 0.46 eV on average (at worst 1.13 too low). A larger region or more virtual orbitals moved it by up to 0.03 eV in five simple closed-shell hops.", "why_null": "It wasn't run, since a region of whole shells, with all the nearest neighbours of the atoms that change, would have over about 48 occupied orbitals, the limit that was set for these machines' memory.", "barrier_eV": null}], "structures": {"about": "r²SCAN's places in the smaller cell, in Å, of the atoms near the change, at the minimum and then at the saddle, where like atoms are paired by nearness. The saddle needn't lie beside the minimum, so the arrows needn't show a single hop, and an atom's periodic image may be nearer to the guest than the place that is shown.", "unit_cell_ang": [[5.246, 0.0, 0.0], [0.0, 5.03, 0.0], [0.0, 0.0, 5.059]], "supercell_ang": [[10.493, 0.0, 0.0], [5.246, 10.061, 0.0], [5.246, 0.0, 10.118]], "atoms": ["N 0.00 0.00 0.00 → -0.31 2.37 -0.26", "O -1.94 2.96 0.73 → -1.84 3.19 1.58", "O 0.43 2.86 -0.16 → 0.06 -0.21 0.03", "Hf 1.13 1.27 -1.32 → 1.06 1.32 -1.24", "Hf -1.25 3.84 -1.10 → -1.17 3.88 -1.25", "Hf -3.72 3.96 1.30 → -3.70 3.98 1.40", "Hf -0.94 1.28 1.37 → -0.95 1.36 1.41", "Hf 1.49 3.77 1.38 → 1.49 3.88 1.40", "Hf -1.37 -1.01 -1.22 → -1.39 -1.05 -1.24", "Hf 1.49 -0.96 1.23 → 1.54 -1.05 1.28", "O 1.01 1.81 1.79 → 0.99 1.92 1.75", "O -0.56 2.26 -2.21 → -0.25 2.64 -2.63", "Hf -1.44 3.97 3.86 → -1.54 3.91 3.80", "O -3.22 3.01 3.15 → -3.42 3.11 3.38", "O -0.16 5.19 0.02 → 0.02 5.01 0.08", "O -2.70 5.30 0.06 → -2.60 5.21 0.03", "O 0.10 -0.28 2.64 → 0.08 -0.23 2.59", "O 0.14 -0.12 -2.60 → 0.13 -0.03 -2.54", "O 2.17 2.92 -2.06 → 2.12 2.97 -1.85", "O 2.64 0.38 -0.04 → 2.59 0.35 -0.03", "O -2.50 5.34 2.57 → -2.56 5.46 2.60", "O -0.72 2.15 3.46 → -0.73 2.06 3.65", "O -2.68 0.28 -0.01 → -2.62 0.31 -0.01", "O -4.57 2.25 0.61 → -4.48 2.26 0.64", "O 0.68 -2.76 0.62 → 0.72 -2.82 0.64", "O 0.10 4.86 2.55 → 0.09 4.91 2.59", "O -1.95 -2.09 0.58 → -1.93 -2.07 0.57", "O -3.12 2.98 -1.85 → -3.01 2.97 -1.85", "O 3.29 2.97 0.63 → 3.27 2.98 0.65", "O -2.45 0.30 2.52 → -2.51 0.30 2.52", "O 0.23 4.95 -2.45 → 0.23 5.07 -2.44", "Hf -1.15 6.37 1.31 → -1.10 6.28 1.30", "O 2.55 5.28 0.03 → 2.62 5.33 0.04", "O -0.54 -2.76 -1.93 → -0.53 -2.77 -1.93"]}, "run_times": ["r²SCAN single point, in the DFT code, 2 runs (97 atoms): 16 to 17 s each on 16 vCPUs (AMD EPYC).", "HSE06 single point, in the DFT code, 2 runs (97 atoms): 78 to 93 s each on 16 vCPUs (AMD EPYC).", "RPA+ single point on r²SCAN's orbitals, in the DFT code, 2 runs (97 atoms): 4,417 to 4,752 s each on 60 vCPUs (Intel Xeon).", "RPA+ single point on HSE06's orbitals, in the DFT code, 2 runs (97 atoms): 4,211 to 4,681 s each on 60 vCPUs (Intel Xeon)."]}